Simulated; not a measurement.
{"formula": "Co2FeO4", "space_group": "P4_122", "property": "Bader charges", "method": {"name": "r²SCAN+U (U = 2.3 eV on Co and 2.5 eV on Fe), with Bader's analysis of the density", "program": "our DFT code", "known_error": "In our tests on over 100 crystals, our DFT code's and VASP's mean charges of an element differed by 0.01 e in the median, and by about 0.3 e at most, in perchlorates, where our DFT code's match a calculation with all the electrons."}, "notes": ["Sites are numbered by element in the order of the structure's list, and are given only where an element's atoms differ by 0.05 e or more.", "A Bader charge is not an oxidation state: in a salt it's usually smaller, and in an alloy it also counts how the atoms share the space.", "Our own script averages the atoms' charges, and gives any maximum of the density on a bond between two like atoms of a non-metal or metalloid to those atoms.", "The remaining notes are on the crystal's structure and ground state.", "In our tests on oxides, the gap in r²SCAN with a U missed measured ones by 0.5 eV on average, and was about as often too wide as too narrow.", "r²SCAN+U can choose the wrong magnetic order, or give one to a crystal that really has none."], "structure": {"cell": {"a": 5.852, "c": 8.244}, "sites": [["Co", "4a", 0, 0.2435, 0], ["Co", "4c", 0.2477, 0.2477, 0.375], ["Fe", "4b", 0.5, 0.2423, 0], ["O", "8d", 0.0198, 0.2392, 0.7671], ["O", "8d", 0.2405, 0.4717, 0.9946]], "relaxed_in": "r²SCAN+U (U = 2.3 eV on Co and 2.5 eV on Fe)", "starting_structure": "a calculated one from the Open Quantum Materials Database"}, "values": {"mean_charges_e": {"Co": 1.44, "Fe": 1.91, "O": -1.2}, "charges_of_unlike_sites_e": {"Co1": 1.5, "Co2": 1.38, "O1": -1.16, "O2": -1.24}, "mean_basin_volumes_Å3": {"Co": 9.1, "Fe": 7.5, "O": 11.2}}, "ground_state": {"method": "r²SCAN+U", "program": "our DFT code", "energy_above_hull_meV_per_atom": 18, "magnetic_order": "ferrimagnetic"}, "notes_on_the_results": {"notes": ["The remaining notes are on the crystal's structure and ground state.", "In r²SCAN+U, the closest state found with a higher spin on some of its Co lies 478 meV per such Co above the ground state. The balance between spin states depends strongly on the U, so the real crystal may be in another.", "Its low-spin Co has almost no moment, but its two spins fill different mixtures of the d orbitals. This method can give that near a spin crossover, and it may not be real.", "Its competing phases had fewer starts in their searches, so one with Co may have a lower state too, which would raise the energy above the hull."]}, "run_times": {"this_property": ["Our DFT code, r²SCAN+U single point with Bader charges (28 atoms, 150 k-points, spin-polarised): 6.9 min on 16 vCPUs (Intel Xeon)."]}}